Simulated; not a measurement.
{"formula": "V2W2Al", "space_group": "C2/m", "property": "orbital make-up of the electronic states", "method": {"name": "r²SCAN, with Löwdin's projections of the states", "program": "our DFT code", "known_error": "In our tests on 61 crystals, our DFT code and VASP agreed within 0.05 eV on a centre and 1 point on a share nine times in ten, but another choice of orbitals often changes a share by 10 to 60% of itself, and typically moves a centre by 0.1 eV, or by 0.3 for an early metal's d and 0.7 for a metal's p."}, "notes": ["Our DFT code projects the states on free atoms' orbitals, made orthogonal by Löwdin's method, and our own script averages over energy, so counts and shares are approximate.", "A shell's centre is the mean energy of the middle 80% of its filled states, over all its element's atoms, and its marks are the means around their 10% and 90% points. Its count includes its share of the bonds, so a formally empty shell has one too.", "Energies are from the Fermi level, and states are counted down to −17 eV. A shell may have gaps between its marks, so its centre is a mean and needn't be a level. Weight in a distant band can pull a mark far out, and the centre too.", "Densities of states are of both spins, and are converged to about 5%, except beside narrow peaks and in dips. Those at the Fermi level are averaged over about 0.1 eV, so beside a steep edge they take in its tail.", "The rest of the states lies in shells that aren't named, such as most elements' outer s, or in no orbital, as between the atoms. Most metals' empty p shells aren't projected on, so their neighbours' counts and shares take in part of that weight.", "These states are calculated without spin–orbit coupling, which would split W 5d."], "caution": "The crystal's structure or ground state is in some doubt; see the notes after the results.", "values": {"filled_shells": {"V 3d": {"electrons_per_atom": 3.9, "centre_eV": -1.48, "lower_mark_eV": -3.8, "upper_mark_eV": -0.4}, "W 5d": {"electrons_per_atom": 5.0, "centre_eV": -2.7, "lower_mark_eV": -4.7, "upper_mark_eV": -0.8}, "Al 3p": {"electrons_per_atom": 2.5, "centre_eV": -3.31, "lower_mark_eV": -6.5, "upper_mark_eV": -0.9}}, "states_at_the_fermi_level_per_eV_per_atom": 0.57, "mean_states_per_eV_per_atom_in_ranges_from_the_fermi_level": {"−1.5 to 0 eV": 1.07, "−0.3 to 0 eV": 0.58, "0 to 0.3 eV": 0.55, "0 to 1.5 eV": 0.61}, "shares_at_the_fermi_level_percent": {"V 3d": 64, "W 5d": 21, "Al 3p": 5, "the rest": 10}, "states_at_the_fermi_level_per_eV_per_atom_of_its_element": {"V 3d": 0.91, "W 5d": 0.3, "Al 3p": 0.13}}, "structure": {"cell": {"a": 12.879, "b": 4.343, "c": 2.66, "beta": 98.3}, "sites": [["V", "4i", 0.3994, 0, 0.5794], ["W", "4i", 0.1989, 0, 0.798], ["Al", "2a", 0, 0, 0]], "relaxed_in": "r²SCAN", "starting_structure": "a calculated one from the Alexandria database"}, "ground_state": {"method": "r²SCAN", "program": "our DFT code", "energy_above_hull_meV_per_atom": 90, "magnetic_order": "antiferromagnetic", "kind_of_order_is_decided_in_this_method": false}, "notes_on_the_results": {"notes": ["Within 1.5 eV of the Fermi level the density of states, per eV and atom and averaged over about 0.1 eV, is highest (1.52) at −0.75 eV. It stays above half of that from −2.78 to −0.33 eV, which reaches beyond those 1.5 eV. Within 1.5 eV of the Fermi level it is lowest (0.47) at +0.25 eV.", "The remaining notes are on the crystal's structure and ground state.", "The magnetic order is undecided, since the lowest states are too close to rank with confidence. Only some starts reach its moments, and DFT often gives such a metal moments that the real one lacks, so this one's may not be real."]}, "run_times": {"this_property": ["Our DFT code, r²SCAN single point with density of states, 2 runs (10 atoms, 3,328-point k-mesh for the density of states, spin-polarised): 1.9 min (567 k-points) and 2.0 min (1,859 k-points) on 16 vCPUs."]}}